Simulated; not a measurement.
{"series": "Hf0.5Zr0.5O2 with 2 X on cation sites and 1 anion vacancy, in a cell of 32 formula units, as a (001) film at -1% strain", "what_changes": "the element X", "about": "These values are gathered from the members' own records, and the series may have further members that aren't given here. A pair of members is compared in the methods that have both. The methods disagree on it if two put it in opposite orders, each by more than any stated margin, and it's otherwise too close to tell if one is within that margin. Signs are counted likewise. A percentage is null where the mean size is within the margin. Agreement between methods doesn't show that they're right.", "quantities": [{"quantity": "the monoclinic (P2₁/c) phase's energy over that of the polar phase in the film's named orientation, in meV per formula unit", "methods_and_checks": ["DFT, from structures that the learned potential PET-MAD proposed. Each semilocal functional has its own relaxations, and any other method is a single point on those of r²SCAN+rVV10. A film is a bulk cell, strained from its own composition's stress-free polar phase. This phase takes its lowest orientation on that plane in r²SCAN+rVV10, while the polar one that it's set against isn't turned. The other methods mostly keep that orientation, which needn't be their lowest. The nearest checks against measurements follow, for r²SCAN+rVV10. The tetragonal phase's energy over the monoclinic's at 0 K, against the heats of that change in hot HfO2 and ZrO2: 28% too high on 2 values (mark 30%); the change is 98% off. This missed our marks. Whether the dopants with which one lab found a high remanent polarisation (Y, La, Sr, Ba, Nd, Sm and Er) favour polar over monoclinic HfO2, at 6.25%, more than those with a low one (Al, Ga, In, Mg, Co and Ni): 42 of 42 pairs go the right way. This met our marks. The order within either group wasn't tested. Which way HfO2's phases move with more Y, Sr, Ba, Mg or Ce, against experiment: 5 of 6 go the right way. This met our marks. The wrong one is Mg's."], "members": [{"member": "Al", "r²SCAN+rVV10": -22.9, "r²SCAN": -37.1, "PBEsol": -39.1, "LDA": -26.8, "HSE06": -46.2}, {"member": "Y", "r²SCAN+rVV10": -15.2, "r²SCAN": -31.2, "PBEsol": -32.2, "LDA": -18.8, "HSE06": -39.8}, {"member": "La", "r²SCAN+rVV10": -5.2, "r²SCAN": -17.9, "PBEsol": -19.6, "LDA": -8.0, "HSE06": -24.0}, {"member": "Gd", "r²SCAN+rVV10": -11.3, "r²SCAN": -27.9, "PBEsol": -29.2, "LDA": -15.6, "HSE06": -36.4}, {"member": "Ga", "r²SCAN+rVV10": -25.1, "r²SCAN": -38.8, "PBEsol": -40.8, "LDA": -28.6, "HSE06": -47.3}, {"member": "Sc", "r²SCAN+rVV10": -29.7, "r²SCAN": -44.1, "PBEsol": -44.9, "LDA": -33.2, "HSE06": -51.5}], "agreement": {"margin": 2.0, "all methods": {"on_each_member's_sign": {"agree": 6, "disagree": 0}, "on_each_pair's_order": {"agree": 14, "disagree": 0, "too_close_to_tell": 1}}, "r²SCAN against r²SCAN+rVV10": {"on_each_member's_sign": {"agree": 6, "disagree": 0}, "on_each_pair's_order": {"agree": 14, "disagree": 0, "too_close_to_tell": 1}, "mean_difference": -14.6, "mean_absolute_difference_as_percent_of_the_mean_size": 80.1, "mean_absolute_difference_in_changes_between_members_as_percent_of_their_mean_size": 15.5}, "PBEsol against r²SCAN+rVV10": {"on_each_member's_sign": {"agree": 6, "disagree": 0}, "on_each_pair's_order": {"agree": 14, "disagree": 0, "too_close_to_tell": 1}, "mean_difference": -16.1, "mean_absolute_difference_as_percent_of_the_mean_size": 88.1, "mean_absolute_difference_in_changes_between_members_as_percent_of_their_mean_size": 13.6}, "LDA against r²SCAN+rVV10": {"on_each_member's_sign": {"agree": 6, "disagree": 0}, "on_each_pair's_order": {"agree": 14, "disagree": 0, "too_close_to_tell": 1}, "mean_difference": -3.6, "mean_absolute_difference_as_percent_of_the_mean_size": 19.7, "mean_absolute_difference_in_changes_between_members_as_percent_of_their_mean_size": 5.1}, "HSE06 against r²SCAN+rVV10": {"on_each_member's_sign": {"agree": 6, "disagree": 0}, "on_each_pair's_order": {"agree": 14, "disagree": 0, "too_close_to_tell": 1}, "mean_difference": -22.6, "mean_absolute_difference_as_percent_of_the_mean_size": 124.1, "mean_absolute_difference_in_changes_between_members_as_percent_of_their_mean_size": 23.9}}}, {"quantity": "the tetragonal (P4₂/nmc) phase's energy over that of the polar phase in the film's named orientation, in meV per formula unit", "methods_and_checks": ["DFT, from structures that the learned potential PET-MAD proposed. Each semilocal functional has its own relaxations, and any other method is a single point on those of r²SCAN+rVV10. A film is a bulk cell, strained from its own composition's stress-free polar phase. This phase takes its lowest orientation on that plane in r²SCAN+rVV10, while the polar one that it's set against isn't turned. The other methods mostly keep that orientation, which needn't be their lowest. The nearest checks against measurements follow, for r²SCAN+rVV10. The tetragonal phase's energy over the monoclinic's at 0 K, against the heats of that change in hot HfO2 and ZrO2: 28% too high on 2 values (mark 30%); the change is 98% off. This missed our marks. Whether the dopants with which one lab found a high remanent polarisation (Y, La, Sr, Ba, Nd, Sm and Er) favour polar over monoclinic HfO2, at 6.25%, more than those with a low one (Al, Ga, In, Mg, Co and Ni): 42 of 42 pairs go the right way. This met our marks. The order within either group wasn't tested. Which way HfO2's phases move with more Y, Sr, Ba, Mg or Ce, against experiment: 5 of 6 go the right way. This met our marks. The wrong one is Mg's."], "members": [{"member": "Al", "r²SCAN+rVV10": 14.1, "r²SCAN": 14.3, "PBEsol": 14.7, "LDA": 5.3, "HSE06": 14.4}, {"member": "Y", "r²SCAN+rVV10": 20.6, "r²SCAN": 25.7, "PBEsol": 19.3, "LDA": 4.3, "HSE06": 22.4}, {"member": "La", "note": "Its own record lists a doubt. In r²SCAN, the tetragonal phase distorted past our own limits for counting it as that phase.", "r²SCAN+rVV10": 22.4, "PBEsol": 19.4, "LDA": 9.1, "HSE06": 20.8}, {"member": "Gd", "note": "Its own record lists a doubt. The cell that is listed as tetragonal is so only on average. It has distorted with the cell's own period, and only 57% of the Hf and Zr that could have eight bonds keep them. An undistorted tetragonal phase would lie higher.", "r²SCAN": 29.8, "PBEsol": 24.5, "LDA": 3.5, "HSE06": 26.9}, {"member": "Ga", "note": "Its own record lists a doubt. Of the Hf and Zr that could have eight bonds in the tetragonal cell, fewer keep them in r²SCAN (57%) than in r²SCAN+rVV10 (95%). So that cell has distorted there, and part of the difference between the functionals is one of structure.", "r²SCAN+rVV10": 13.2, "PBEsol": 12.6, "LDA": 0.5, "HSE06": 14.4}, {"member": "Sc", "r²SCAN+rVV10": 33.3, "r²SCAN": 38.3, "PBEsol": 32.0, "LDA": 18.1, "HSE06": 35.4}]}, {"quantity": "the best-oriented polar phase's energy over that of the polar phase in the film's named orientation, in meV per formula unit", "methods_and_checks": ["DFT, from structures that the learned potential PET-MAD proposed. Each semilocal functional has its own relaxations, and any other method is a single point on those of r²SCAN+rVV10. A film is a bulk cell, strained from its own composition's stress-free polar phase. This phase takes its lowest orientation on that plane in r²SCAN+rVV10, while the polar one that it's set against isn't turned. The other methods mostly keep that orientation, which needn't be their lowest. The nearest checks against measurements follow, for r²SCAN+rVV10. The tetragonal phase's energy over the monoclinic's at 0 K, against the heats of that change in hot HfO2 and ZrO2: 28% too high on 2 values (mark 30%); the change is 98% off. This missed our marks. Whether the dopants with which one lab found a high remanent polarisation (Y, La, Sr, Ba, Nd, Sm and Er) favour polar over monoclinic HfO2, at 6.25%, more than those with a low one (Al, Ga, In, Mg, Co and Ni): 42 of 42 pairs go the right way. This met our marks. The order within either group wasn't tested. Which way HfO2's phases move with more Y, Sr, Ba, Mg or Ce, against experiment: 5 of 6 go the right way. This met our marks. The wrong one is Mg's."], "members": [{"member": "Al", "r²SCAN+rVV10": 0.0, "r²SCAN": 0.0, "PBEsol": 0.0, "LDA": 0.0, "HSE06": 0.0}, {"member": "Y", "r²SCAN+rVV10": 0.0, "r²SCAN": 0.0, "PBEsol": 0.0, "LDA": 0.0, "HSE06": 0.0}, {"member": "La", "r²SCAN+rVV10": 0.0, "r²SCAN": 0.0, "PBEsol": 0.0, "LDA": 0.0, "HSE06": 0.0}, {"member": "Gd", "r²SCAN+rVV10": 0.0, "r²SCAN": 0.0, "PBEsol": 0.0, "LDA": 0.0, "HSE06": 0.0}, {"member": "Ga", "r²SCAN+rVV10": 0.0, "r²SCAN": 0.0, "PBEsol": 0.0, "LDA": 0.0, "HSE06": 0.0}, {"member": "Sc", "r²SCAN+rVV10": 0.0, "r²SCAN": 0.0, "PBEsol": 0.0, "LDA": 0.0, "HSE06": 0.0}], "agreement": {"margin": 2.0, "all methods": {"on_each_member's_sign": {"agree": 0, "disagree": 0, "too_close_to_tell": 6}, "on_each_pair's_order": {"agree": 0, "disagree": 0, "too_close_to_tell": 15}}, "r²SCAN against r²SCAN+rVV10": {"on_each_member's_sign": {"agree": 0, "disagree": 0, "too_close_to_tell": 6}, "on_each_pair's_order": {"agree": 0, "disagree": 0, "too_close_to_tell": 15}, "mean_difference": 0.0, "mean_absolute_difference_as_percent_of_the_mean_size": null, "mean_absolute_difference_in_changes_between_members_as_percent_of_their_mean_size": null}, "PBEsol against r²SCAN+rVV10": {"on_each_member's_sign": {"agree": 0, "disagree": 0, "too_close_to_tell": 6}, "on_each_pair's_order": {"agree": 0, "disagree": 0, "too_close_to_tell": 15}, "mean_difference": 0.0, "mean_absolute_difference_as_percent_of_the_mean_size": null, "mean_absolute_difference_in_changes_between_members_as_percent_of_their_mean_size": null}, "LDA against r²SCAN+rVV10": {"on_each_member's_sign": {"agree": 0, "disagree": 0, "too_close_to_tell": 6}, "on_each_pair's_order": {"agree": 0, "disagree": 0, "too_close_to_tell": 15}, "mean_difference": 0.0, "mean_absolute_difference_as_percent_of_the_mean_size": null, "mean_absolute_difference_in_changes_between_members_as_percent_of_their_mean_size": null}, "HSE06 against r²SCAN+rVV10": {"on_each_member's_sign": {"agree": 0, "disagree": 0, "too_close_to_tell": 6}, "on_each_pair's_order": {"agree": 0, "disagree": 0, "too_close_to_tell": 15}, "mean_difference": 0.0, "mean_absolute_difference_as_percent_of_the_mean_size": null, "mean_absolute_difference_in_changes_between_members_as_percent_of_their_mean_size": null}}}, {"quantity": "the polar phase's gap, in eV", "methods_and_checks": ["DFT, from structures that the learned potential PET-MAD proposed. Each semilocal functional has its own relaxations, and any other method is a single point on those of r²SCAN+rVV10. A film is a bulk cell, strained from its own composition's stress-free polar phase. The gap counts a defect's level. The nearest checks against measurements follow. The HSE06 gap, against a film of Hf0.5Zr0.5O2: 6% too high on 1 value (mark 10%). This met our marks."], "members": [{"member": "Al", "r²SCAN+rVV10": 4.1, "r²SCAN": 4.12, "PBEsol": 3.64, "LDA": 3.65, "HSE06": 5.23}, {"member": "Y", "r²SCAN+rVV10": 3.8, "r²SCAN": 3.88, "PBEsol": 3.4, "LDA": 3.36, "HSE06": 4.91}, {"member": "La", "r²SCAN+rVV10": 3.99, "r²SCAN": 4.02, "PBEsol": 3.5, "LDA": 3.48, "HSE06": 5.06}, {"member": "Gd", "r²SCAN+rVV10": 3.79, "r²SCAN": 3.85, "PBEsol": 3.38, "LDA": 3.34, "HSE06": 4.89}, {"member": "Ga", "r²SCAN+rVV10": 4.08, "r²SCAN": 4.09, "PBEsol": 3.62, "LDA": 3.65, "HSE06": 5.21}, {"member": "Sc", "r²SCAN+rVV10": 3.89, "r²SCAN": 3.96, "PBEsol": 3.49, "LDA": 3.45, "HSE06": 5.03}], "agreement": {"margin": 0.03, "all methods": {"on_each_member's_sign": {"agree": 6, "disagree": 0}, "on_each_pair's_order": {"agree": 12, "disagree": 0, "too_close_to_tell": 3}}, "r²SCAN against r²SCAN+rVV10": {"on_each_member's_sign": {"agree": 6, "disagree": 0}, "on_each_pair's_order": {"agree": 13, "disagree": 0, "too_close_to_tell": 2}, "mean_difference": 0.045, "mean_absolute_difference_as_percent_of_the_mean_size": 1.1, "mean_absolute_difference_in_changes_between_members_as_percent_of_their_mean_size": 21.3}, "PBEsol against r²SCAN+rVV10": {"on_each_member's_sign": {"agree": 6, "disagree": 0}, "on_each_pair's_order": {"agree": 12, "disagree": 0, "too_close_to_tell": 3}, "mean_difference": -0.437, "mean_absolute_difference_as_percent_of_the_mean_size": 11.1, "mean_absolute_difference_in_changes_between_members_as_percent_of_their_mean_size": 27.3}, "LDA against r²SCAN+rVV10": {"on_each_member's_sign": {"agree": 6, "disagree": 0}, "on_each_pair's_order": {"agree": 12, "disagree": 0, "too_close_to_tell": 3}, "mean_difference": -0.453, "mean_absolute_difference_as_percent_of_the_mean_size": 11.5, "mean_absolute_difference_in_changes_between_members_as_percent_of_their_mean_size": 17.7}, "HSE06 against r²SCAN+rVV10": {"on_each_member's_sign": {"agree": 6, "disagree": 0}, "on_each_pair's_order": {"agree": 12, "disagree": 0, "too_close_to_tell": 3}, "mean_difference": 1.11, "mean_absolute_difference_as_percent_of_the_mean_size": 28.2, "mean_absolute_difference_in_changes_between_members_as_percent_of_their_mean_size": 18.5}}}, {"quantity": "the barrier to uniform reversal by the tetragonal structure, in meV per formula unit", "methods_and_checks": ["DFT, from structures that the learned potential PET-MAD proposed. Each semilocal functional has its own relaxations, and any other method is a single point on those of r²SCAN+rVV10. A film is a bulk cell, strained from its own composition's stress-free polar phase. A barrier is its top over the starting state, so it leaves out the larger climb from any lower structure on the way. Barriers have no measured values. The nearest checks against measurements follow, for r²SCAN+rVV10. The steepest slope of a uniform reversal's energy against its polarisation, on the route where it's least, against the coercive fields along c of (111) HfO2 films with Ce, Y or Zr: 7.7 times as large on 5 values (mark 50%). This missed our marks. Films switch by nuclei and moving walls."], "members": [{"member": "Al", "r²SCAN+rVV10": 57.0, "r²SCAN": 53.6, "PBEsol": 51.4, "LDA": 53.6, "HSE06": 51.9}, {"member": "Y", "r²SCAN+rVV10": 45.3, "r²SCAN": 46.1, "PBEsol": 42.3, "LDA": 37.5, "HSE06": 42.9}, {"member": "La", "r²SCAN+rVV10": 62.2, "r²SCAN": 59.9, "PBEsol": 54.2, "LDA": 48.7, "HSE06": 55.2}, {"member": "Gd", "r²SCAN+rVV10": 47.8, "r²SCAN": 48.8, "PBEsol": 43.9, "LDA": 38.9, "HSE06": 45.0}, {"member": "Ga", "r²SCAN+rVV10": 50.7, "r²SCAN": 51.5, "PBEsol": 47.0, "LDA": 48.5, "HSE06": 46.1}, {"member": "Sc", "r²SCAN+rVV10": 48.1, "r²SCAN": 49.0, "PBEsol": 45.6, "LDA": 41.3, "HSE06": 45.6}], "agreement": {"margin": 2.0, "all methods": {"on_each_member's_sign": {"agree": 6, "disagree": 0}, "on_each_pair's_order": {"agree": 9, "disagree": 1, "too_close_to_tell": 5}}, "r²SCAN against r²SCAN+rVV10": {"on_each_member's_sign": {"agree": 6, "disagree": 0}, "on_each_pair's_order": {"agree": 14, "disagree": 0, "too_close_to_tell": 1}, "mean_difference": -0.367, "mean_absolute_difference_as_percent_of_the_mean_size": 3.0, "mean_absolute_difference_in_changes_between_members_as_percent_of_their_mean_size": 27.6}, "PBEsol against r²SCAN+rVV10": {"on_each_member's_sign": {"agree": 6, "disagree": 0}, "on_each_pair's_order": {"agree": 12, "disagree": 0, "too_close_to_tell": 3}, "mean_difference": -4.45, "mean_absolute_difference_as_percent_of_the_mean_size": 8.6, "mean_absolute_difference_in_changes_between_members_as_percent_of_their_mean_size": 31.0}, "LDA against r²SCAN+rVV10": {"on_each_member's_sign": {"agree": 6, "disagree": 0}, "on_each_pair's_order": {"agree": 11, "disagree": 1, "too_close_to_tell": 3}, "mean_difference": -7.1, "mean_absolute_difference_as_percent_of_the_mean_size": 13.7, "mean_absolute_difference_in_changes_between_members_as_percent_of_their_mean_size": 64.5}, "HSE06 against r²SCAN+rVV10": {"on_each_member's_sign": {"agree": 6, "disagree": 0}, "on_each_pair's_order": {"agree": 12, "disagree": 0, "too_close_to_tell": 3}, "mean_difference": -4.07, "mean_absolute_difference_as_percent_of_the_mean_size": 7.8, "mean_absolute_difference_in_changes_between_members_as_percent_of_their_mean_size": 28.4}}}, {"quantity": "the barrier to uniform reversal across the cation planes, in meV per formula unit", "methods_and_checks": ["DFT, from structures that the learned potential PET-MAD proposed. Each semilocal functional has its own relaxations, and any other method is a single point on those of r²SCAN+rVV10. A film is a bulk cell, strained from its own composition's stress-free polar phase. A barrier is its top over the starting state, so it leaves out the larger climb from any lower structure on the way. Barriers have no measured values. The nearest checks against measurements follow, for r²SCAN+rVV10. The steepest slope of a uniform reversal's energy against its polarisation, on the route where it's least, against the coercive fields along c of (111) HfO2 films with Ce, Y or Zr: 7.7 times as large on 5 values (mark 50%). This missed our marks. Films switch by nuclei and moving walls."], "members": [{"member": "Al", "r²SCAN+rVV10": 135.8, "r²SCAN": 148.0, "PBEsol": 135.6, "LDA": 132.6, "HSE06": 162.3}, {"member": "Y", "r²SCAN+rVV10": 146.8, "r²SCAN": 156.3, "PBEsol": 148.4, "LDA": 147.6, "HSE06": 173.5}, {"member": "La", "r²SCAN+rVV10": 135.5, "r²SCAN": 144.3, "PBEsol": 137.3, "LDA": 136.8, "HSE06": 160.4}, {"member": "Gd", "r²SCAN+rVV10": 141.7, "r²SCAN": 151.4, "PBEsol": 143.8, "LDA": 143.4, "HSE06": 167.7}, {"member": "Ga", "r²SCAN+rVV10": 134.9, "r²SCAN": 147.1, "PBEsol": 135.6, "LDA": 132.8, "HSE06": 162.3}, {"member": "Sc", "r²SCAN+rVV10": 148.1, "r²SCAN": 157.4, "PBEsol": 147.4, "LDA": 145.0, "HSE06": 173.0}], "agreement": {"margin": 2.0, "all methods": {"on_each_member's_sign": {"agree": 6, "disagree": 0}, "on_each_pair's_order": {"agree": 10, "disagree": 2, "too_close_to_tell": 3}}, "r²SCAN against r²SCAN+rVV10": {"on_each_member's_sign": {"agree": 6, "disagree": 0}, "on_each_pair's_order": {"agree": 11, "disagree": 0, "too_close_to_tell": 4}, "mean_difference": 10.3, "mean_absolute_difference_as_percent_of_the_mean_size": 7.3, "mean_absolute_difference_in_changes_between_members_as_percent_of_their_mean_size": 24.5}, "PBEsol against r²SCAN+rVV10": {"on_each_member's_sign": {"agree": 6, "disagree": 0}, "on_each_pair's_order": {"agree": 11, "disagree": 0, "too_close_to_tell": 4}, "mean_difference": 0.883, "mean_absolute_difference_as_percent_of_the_mean_size": 0.8, "mean_absolute_difference_in_changes_between_members_as_percent_of_their_mean_size": 19.8}, "LDA against r²SCAN+rVV10": {"on_each_member's_sign": {"agree": 6, "disagree": 0}, "on_each_pair's_order": {"agree": 10, "disagree": 0, "too_close_to_tell": 5}, "mean_difference": -0.767, "mean_absolute_difference_as_percent_of_the_mean_size": 1.4, "mean_absolute_difference_in_changes_between_members_as_percent_of_their_mean_size": 38.4}, "HSE06 against r²SCAN+rVV10": {"on_each_member's_sign": {"agree": 6, "disagree": 0}, "on_each_pair's_order": {"agree": 11, "disagree": 0, "too_close_to_tell": 4}, "mean_difference": 26.1, "mean_absolute_difference_as_percent_of_the_mean_size": 18.6, "mean_absolute_difference_in_changes_between_members_as_percent_of_their_mean_size": 17.4}}}, {"quantity": "the barrier on the lowest free path found, in meV per formula unit", "methods_and_checks": ["DFT, from structures that the learned potential PET-MAD proposed. Each semilocal functional has its own relaxations, and any other method is a single point on those of r²SCAN+rVV10. A film is a bulk cell, strained from its own composition's stress-free polar phase. A barrier is its top over the starting state, so it leaves out the larger climb from any lower structure on the way. On a free path the rows of atoms needn't reverse in step, so its barrier depends on the cell's size. The main method is r²SCAN+rVV10. The other methods have only the saddle that is highest in the main one. Barriers have no measured values. The nearest checks against measurements follow, for r²SCAN+rVV10. The steepest slope of a uniform reversal's energy against its polarisation, on the route where it's least, against the coercive fields along c of (111) HfO2 films with Ce, Y or Zr: 7.7 times as large on 5 values (mark 50%). This missed our marks. Films switch by nuclei and moving walls."], "members": [{"member": "Al", "r²SCAN+rVV10": 30.6, "r²SCAN": 28.9, "PBEsol": 29.8, "LDA": 30.4, "HSE06": 27.6}, {"member": "Y", "r²SCAN+rVV10": 32.2, "r²SCAN": 31.5, "PBEsol": 29.8, "LDA": 33.2, "HSE06": 33.7}, {"member": "La", "r²SCAN+rVV10": 34.0, "r²SCAN": 39.3, "PBEsol": 36.1, "LDA": 34.7, "HSE06": 45.2}, {"member": "Gd", "r²SCAN+rVV10": 31.8, "r²SCAN": 31.1, "PBEsol": 29.5, "LDA": 32.7, "HSE06": 33.2}, {"member": "Ga", "r²SCAN+rVV10": 31.7, "r²SCAN": 29.8, "PBEsol": 30.2, "LDA": 31.1, "HSE06": 28.2}, {"member": "Sc", "note": "Its own record lists a doubt. In PET-MAD the free path passes through a structure 44 meV per formula unit below both polar states. The barrier that is given counts from the start, and the climb out of that structure is larger.", "r²SCAN+rVV10": 31.4, "r²SCAN": 30.7, "PBEsol": 28.8, "LDA": 32.1, "HSE06": 32.8}], "agreement": {"margin": 2.0, "all methods": {"on_each_member's_sign": {"agree": 6, "disagree": 0}, "on_each_pair's_order": {"agree": 3, "disagree": 0, "too_close_to_tell": 12}}, "r²SCAN against r²SCAN+rVV10": {"on_each_member's_sign": {"agree": 6, "disagree": 0}, "on_each_pair's_order": {"agree": 4, "disagree": 0, "too_close_to_tell": 11}, "mean_difference": -0.0667, "mean_absolute_difference_as_percent_of_the_mean_size": 5.7, "mean_absolute_difference_in_changes_between_members_as_percent_of_their_mean_size": null}, "PBEsol against r²SCAN+rVV10": {"on_each_member's_sign": {"agree": 6, "disagree": 0}, "on_each_pair's_order": {"agree": 4, "disagree": 0, "too_close_to_tell": 11}, "mean_difference": -1.25, "mean_absolute_difference_as_percent_of_the_mean_size": 6.1, "mean_absolute_difference_in_changes_between_members_as_percent_of_their_mean_size": null}, "LDA against r²SCAN+rVV10": {"on_each_member's_sign": {"agree": 6, "disagree": 0}, "on_each_pair's_order": {"agree": 3, "disagree": 0, "too_close_to_tell": 12}, "mean_difference": 0.417, "mean_absolute_difference_as_percent_of_the_mean_size": 2.1, "mean_absolute_difference_in_changes_between_members_as_percent_of_their_mean_size": null}, "HSE06 against r²SCAN+rVV10": {"on_each_member's_sign": {"agree": 6, "disagree": 0}, "on_each_pair's_order": {"agree": 4, "disagree": 0, "too_close_to_tell": 11}, "mean_difference": 1.5, "mean_absolute_difference_as_percent_of_the_mean_size": 11.5, "mean_absolute_difference_in_changes_between_members_as_percent_of_their_mean_size": null}}}, {"quantity": "the polarisation that reverses by the tetragonal structure, in μC/cm²", "methods_and_checks": ["DFT, from structures that the learned potential PET-MAD proposed. Each semilocal functional has its own relaxations, and any other method is a single point on those of r²SCAN+rVV10. A film is a bulk cell, strained from its own composition's stress-free polar phase. The nearest checks against measurements follow, for r²SCAN+rVV10. The polarisation by the tetragonal route, against spontaneous ones inferred from Y-doped HfO2 films: 12% off on 3 values (mark 20%). This met our marks. That polarisation, against √3 times the remanent one of (111) HfO2 films with Ce, Y or Zr: 2.1 times as large on 5 values (mark 20%); the changes are 46% off; 2 of 2 go the right way. This missed our marks. A remanent value counts only the part of a film that is polar and switches."], "members": [{"member": "Al", "r²SCAN+rVV10": 47.6, "r²SCAN": 45.6, "PBEsol": 48.3, "LDA": 50.5}, {"member": "Y", "r²SCAN+rVV10": 51.4, "r²SCAN": 50.0, "PBEsol": 51.9, "LDA": 53.2}, {"member": "La", "r²SCAN+rVV10": 49.2, "r²SCAN": 47.8, "PBEsol": 49.3, "LDA": 49.3}, {"member": "Gd", "r²SCAN+rVV10": 51.3, "r²SCAN": 49.7, "PBEsol": 51.7, "LDA": 53.0}, {"member": "Ga", "r²SCAN+rVV10": 48.6, "r²SCAN": 46.7, "PBEsol": 49.4, "LDA": 50.8}, {"member": "Sc", "r²SCAN+rVV10": 52.9, "r²SCAN": 51.5, "PBEsol": 53.5, "LDA": 55.0}], "agreement": {"margin": 0.3, "all methods": {"on_each_member's_sign": {"agree": 6, "disagree": 0}, "on_each_pair's_order": {"agree": 11, "disagree": 2, "too_close_to_tell": 2}}, "r²SCAN against r²SCAN+rVV10": {"on_each_member's_sign": {"agree": 6, "disagree": 0}, "on_each_pair's_order": {"agree": 14, "disagree": 0, "too_close_to_tell": 1}, "mean_difference": -1.62, "mean_absolute_difference_as_percent_of_the_mean_size": 3.2, "mean_absolute_difference_in_changes_between_members_as_percent_of_their_mean_size": 12.7}, "PBEsol against r²SCAN+rVV10": {"on_each_member's_sign": {"agree": 6, "disagree": 0}, "on_each_pair's_order": {"agree": 13, "disagree": 0, "too_close_to_tell": 2}, "mean_difference": 0.517, "mean_absolute_difference_as_percent_of_the_mean_size": 1.0, "mean_absolute_difference_in_changes_between_members_as_percent_of_their_mean_size": 12.2}, "LDA against r²SCAN+rVV10": {"on_each_member's_sign": {"agree": 6, "disagree": 0}, "on_each_pair's_order": {"agree": 11, "disagree": 2, "too_close_to_tell": 2}, "mean_difference": 1.8, "mean_absolute_difference_as_percent_of_the_mean_size": 3.6, "mean_absolute_difference_in_changes_between_members_as_percent_of_their_mean_size": 42.7}}}, {"quantity": "the polarisation that reverses across the cation planes, in μC/cm²", "methods_and_checks": ["DFT, from structures that the learned potential PET-MAD proposed. Each semilocal functional has its own relaxations, and any other method is a single point on those of r²SCAN+rVV10. A film is a bulk cell, strained from its own composition's stress-free polar phase. The nearest checks against measurements follow, for r²SCAN+rVV10. The polarisation by the tetragonal route, against spontaneous ones inferred from Y-doped HfO2 films: 12% off on 3 values (mark 20%). This met our marks. That polarisation, against √3 times the remanent one of (111) HfO2 films with Ce, Y or Zr: 2.1 times as large on 5 values (mark 20%); the changes are 46% off; 2 of 2 go the right way. This missed our marks. A remanent value counts only the part of a film that is polar and switches."], "members": [{"member": "Al", "r²SCAN+rVV10": 71.4, "r²SCAN": 72.6, "PBEsol": 70.6, "LDA": 71.1}, {"member": "Y", "r²SCAN+rVV10": 66.2, "r²SCAN": 67.1, "PBEsol": 66.2, "LDA": 66.7}, {"member": "La", "r²SCAN+rVV10": 64.7, "r²SCAN": 65.9, "PBEsol": 65.3, "LDA": 65.6}, {"member": "Gd", "r²SCAN+rVV10": 65.7, "r²SCAN": 66.8, "PBEsol": 65.9, "LDA": 66.4}, {"member": "Ga", "r²SCAN+rVV10": 70.3, "r²SCAN": 71.3, "PBEsol": 69.7, "LDA": 70.5}, {"member": "Sc", "r²SCAN+rVV10": 66.3, "r²SCAN": 67.1, "PBEsol": 66.1, "LDA": 66.6}], "agreement": {"margin": 0.3, "all methods": {"on_each_member's_sign": {"agree": 6, "disagree": 0}, "on_each_pair's_order": {"agree": 12, "disagree": 0, "too_close_to_tell": 3}}, "r²SCAN against r²SCAN+rVV10": {"on_each_member's_sign": {"agree": 6, "disagree": 0}, "on_each_pair's_order": {"agree": 12, "disagree": 0, "too_close_to_tell": 3}, "mean_difference": 1.03, "mean_absolute_difference_as_percent_of_the_mean_size": 1.5, "mean_absolute_difference_in_changes_between_members_as_percent_of_their_mean_size": 6.3}, "PBEsol against r²SCAN+rVV10": {"on_each_member's_sign": {"agree": 6, "disagree": 0}, "on_each_pair's_order": {"agree": 12, "disagree": 0, "too_close_to_tell": 3}, "mean_difference": -0.133, "mean_absolute_difference_as_percent_of_the_mean_size": 0.6, "mean_absolute_difference_in_changes_between_members_as_percent_of_their_mean_size": 20.3}, "LDA against r²SCAN+rVV10": {"on_each_member's_sign": {"agree": 6, "disagree": 0}, "on_each_pair's_order": {"agree": 12, "disagree": 0, "too_close_to_tell": 3}, "mean_difference": 0.383, "mean_absolute_difference_as_percent_of_the_mean_size": 0.7, "mean_absolute_difference_in_changes_between_members_as_percent_of_their_mean_size": 16.2}}}]}